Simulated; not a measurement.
{"formula": "HoFe6Ge6", "space_group": "Cmcm", "property": "relaxed structure and formation energy", "method": {"name": "r²SCAN", "program": "our DFT code", "known_error": "On magnetic metals in our tests, it missed measured formation enthalpies by 0.08 eV per atom and volumes by 2% on average. Its competing phases and elements may have used any of our builds. Put on one zero, their energies agreed within 0.13 meV per atom in nine of ten, but about one magnetic run in fifty ended in another state."}, "notes": ["A learned potential took the relaxation's first steps, and DFT finished it. No distortion of lower symmetry was looked for, except any that an order of spins or orbitals brings, so the crystal may be unstable against one.", "The hull is built from a list of measured and predicted phases of these elements, in the same method. Most of those were relaxed by a learned potential and then loosely by DFT, which in a few left the potential's cell as it was.", "The states at the Fermi level are averaged over about 0.1 eV.", "A label such as Fe1 counts that element's sites, in the structure's order.", "Ho is calculated as trivalent, with its 4f electrons held in the core, so their moment and levels are left out. Its PAW file is pslibrary's, regenerated with an added f projector that was set by agreement with VASP.", "Holding 4f in the core leaves false steps in formation energy from one lanthanide to the next. The energy above the hull mostly cancels these steps. r²SCAN puts the magnetic metals Cr, Fe and Co too low in energy beside many of their compounds, so one that has been made can seem unstable, most of all where that element is among its competing phases. In our tests, the formation energies of CoSb, Co₂P, Zr₂Co, HfCo₂, FeGe, FeSi and Cr₃Si lay about 0.1 to 0.2 eV per atom above measured ones, but those of Pt's alloys with Cr or Fe (CrPt₃, FePt, FePt₃ and Fe₃Pt) lay about as far below. A frozen 4f shell overstates the lanthanides' contraction.", "r²SCAN can give a metal moments that are too large, or that the real one lacks, and can choose the wrong order."], "structure": {"cell": {"a": 8.162, "b": 17.665, "c": 5.117}, "sites": [["Ho", "4c", 0, 0.1273, 0.25], ["Fe", "8d", 0.25, 0.25, 0], ["Fe", "8e", 0.2496, 0, 0], ["Fe", "8g", 0.2497, 0.3751, 0.25], ["Ge", "4c", 0, 0.295, 0.25], ["Ge", "4c", 0, 0.4599, 0.25], ["Ge", "4c", 0, 0.7901, 0.25], ["Ge", "4c", 0, 0.9578, 0.25], ["Ge", "8g", 0.1541, 0.6247, 0.25]], "relaxed_in": "r²SCAN", "before_relaxation": {"source": "a calculated one from the Materials Project", "space_group": "Cmcm", "cell": {"a": 8.128, "b": 17.69, "c": 5.11}, "sites": [["Ho", "4c", 0, 0.1263, 0.25], ["Fe", "8d", 0.25, 0.25, 0], ["Fe", "8e", 0.2497, 0, 0], ["Fe", "8g", 0.2495, 0.375, 0.25], ["Ge", "4c", 0, 0.2947, 0.25], ["Ge", "4c", 0, 0.4585, 0.25], ["Ge", "4c", 0, 0.7893, 0.25], ["Ge", "4c", 0, 0.9577, 0.25], ["Ge", "8g", 0.1536, 0.6245, 0.25]]}}, "values": {"formation_energy_eV_per_atom": -0.219, "energy_above_hull_meV_per_atom": 0, "band_gap_eV": 0.0, "states_at_fermi_level_per_eV_per_atom": 0.35, "unenhanced_sommerfeld_coefficient_mJ_per_K2_per_mol_of_atoms": 0.83, "density_g_per_cm3": 8.42, "volume_Å3_per_atom": 14.19, "magnetic_order_without_4f_moments": "antiferromagnetic", "kind_of_order_is_decided_in_this_method": true, "net_moment_without_4f_moments_μB_per_formula_unit": 0.0, "dimensions_of_bonding": 3, "is_polar": false, "nearest_neighbours_Å": {"Fe–Ge": 2.48, "Ge–Ge": 2.52, "Ho–Ge": 2.82}, "neighbours": {"Ho": "8 Ge at 2.82 to 2.99 Å and 12 Fe (4 at 3.24, 4 at 3.27 and 4 at 3.29 Å)", "Fe1, Fe2 and Fe3": "6 Ge at 2.48 to 2.68 Å, 4 Fe at 2.55 to 2.56 Å and 2 Ho at 3.24 to 3.29 Å", "Ge1": "6 Fe (2 at 2.48 and 4 at 2.54 Å), 3 Ge (1 at 2.91 and 2 at 2.97 Å) and 1 Ho at 2.96 Å", "Ge2": "6 Fe (4 at 2.51 and 2 at 2.53 Å) and 3 Ge (1 at 2.91 and 2 at 2.92 Å)", "Ge3": "6 Fe (4 at 2.51 and 2 at 2.53 Å), 2 Ho at 2.95 Å and 3 Ge (1 at 2.96 and 2 at 2.97 Å)", "Ge4": "6 Fe (2 at 2.51 and 4 at 2.52 Å), 3 Ge at 2.96 Å and 3 Ho (2 at 2.97 and 1 at 2.99 Å)", "Ge5": "1 Ge at 2.52 Å, 6 Fe (4 at 2.67 and 2 at 2.68 Å) and 1 Ho at 2.82 Å"}, "lowest_mixture_of_other_formulas": [{"formula": "Fe3Ge", "space_group": "Pm-3m", "share_of_atoms": 0.41, "formation_energy_eV_per_atom": -0.075, "structure_is_from": "the Materials Project"}, {"formula": "HoFe2Ge2", "space_group": "I4/mmm", "share_of_atoms": 0.385, "formation_energy_eV_per_atom": -0.476, "structure_is_from": "the Materials Project"}, {"formula": "Ge", "share_of_atoms": 0.205}], "energy_above_that_mixture_meV_per_atom": -5}, "notes_on_the_results": {"notes": ["The formation energy is relative to hcp Ho (taken without spin, though weak 5d moments would lower that metal by about 20 meV per atom in r²SCAN with 4f frozen), ferromagnetic bcc Fe and diamond Ge.", "Another structure of this formula, one built by analogy with a form of ErFe₆Ge₆, in space group P6/mmm, lies 1 meV per atom above the crystal, which counts as a tie, and has nearly the same volume.", "The relaxed crystal is itself among the listed phases, one from the Materials Project, and the Materials Project or the COD lists a sample in its space group."]}, "run_times": {"relaxation_and_ground_state": ["The learned potential PET-OMat, first guess at the structure, which DFT may not use (26 atoms): 9 s on 4 vCPUs (AMD EPYC).", "Our DFT code, r²SCAN single point (26 atoms, 24 k-points, spin-polarised): 32 s on 4 vCPUs (AMD EPYC).", "Our DFT code, r²SCAN single point, 29 runs: from 10 s (26 atoms, 120 k-points, light settings) to 3.2 min (52 atoms, 64 k-points, spin-polarised, light settings) on 16 vCPUs, summing to 30 min.", "Our DFT code, r²SCAN relaxation, 3 runs (spin-polarised): from 58 s (26 atoms, 120 k-points, 6 steps) to 5.2 min (52 atoms, 64 k-points, 5 steps) on 16 vCPUs, summing to 7.4 min.", "Our DFT code, r²SCAN single point with band energies (52 atoms, 112 k-points, bands at 96 k-points, spin-polarised): 4.8 min on 16 vCPUs (AMD EPYC).", "Together these used 11 vCPU-hours."]}}